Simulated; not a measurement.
{"formula": "In8Bi", "space_group": "I4/mmm", "property": "orbital make-up of the electronic states", "method": {"name": "r²SCAN, with Löwdin's projections of the states", "program": "our DFT code", "known_error": "In our tests on 61 crystals, our DFT code and VASP agreed within 0.05 eV on a centre and 1 point on a share nine times in ten, but another choice of orbitals often changes a share by 10 to 60% of itself, and typically moves a centre by 0.1 eV, or by 0.3 for an early metal's d and 0.7 for a metal's p."}, "notes": ["Our DFT code projects the states on free atoms' orbitals, made orthogonal by Löwdin's method, and our own script averages over energy, so counts and shares are approximate.", "A shell's centre is the mean energy of the middle 80% of its filled states, over all its element's atoms, and its marks are the means around their 10% and 90% points. Its count includes its share of the bonds, so a formally empty shell has one too.", "Energies are from the Fermi level, and states are counted down to −17 eV. A shell may have gaps between its marks, so its centre is a mean and needn't be a level. Weight in a distant band can pull a mark far out, and the centre too.", "Densities of states are of both spins, and are converged to about 5%, except beside narrow peaks and in dips. Those at the Fermi level are averaged over about 0.1 eV, so beside a steep edge they take in its tail.", "The rest of the states lies in shells that aren't named, such as most elements' outer s, or in no orbital, as between the atoms.", "These states are calculated without spin–orbit coupling, which would split Bi 6p and In 5p."], "values": {"filled_shells": {"In 5s": {"electrons_per_atom": 1.3, "centre_eV": -4.53, "lower_mark_eV": -8.0, "upper_mark_eV": -1.1}, "In 5p": {"electrons_per_atom": 1.7, "centre_eV": -3.53, "lower_mark_eV": null, "upper_mark_eV": -0.5}, "Bi 6s": {"electrons_per_atom": 1.8, "centre_eV": -10.68, "lower_mark_eV": -11.7, "upper_mark_eV": -4.2}, "Bi 6p": {"electrons_per_atom": 3.0, "centre_eV": -2.9, "lower_mark_eV": -6.7, "upper_mark_eV": -0.7}}, "states_at_the_fermi_level_per_eV_per_atom": 0.45, "mean_states_per_eV_per_atom_in_ranges_from_the_fermi_level": {"−1.5 to 0 eV": 0.45, "−0.3 to 0 eV": 0.44, "0 to 0.3 eV": 0.46, "0 to 1.5 eV": 0.48}, "shares_at_the_fermi_level_percent": {"In 5p": 61, "In 5s": 24, "Bi 6p": 11, "Bi 6s": 2, "the rest": 2}, "states_at_the_fermi_level_per_eV_per_atom_of_its_element": {"In 5s": 0.12, "In 5p": 0.31, "Bi 6s": 0.062, "Bi 6p": 0.45}}, "structure": {"cell": {"a": 9.547, "c": 5.398}, "sites": [["In", "8h", 0.333, 0.333, 0], ["In", "8i", 0.3377, 0, 0], ["Bi", "2a", 0, 0, 0]], "relaxed_in": "r²SCAN", "starting_structure": "a calculated one from the Alexandria database"}, "ground_state": {"method": "r²SCAN", "program": "our DFT code", "energy_above_hull_meV_per_atom": 58, "magnetic_order": "none"}, "notes_on_the_results": {"notes": ["Part of In 5p lies far down, among the s bands, which pull its lower mark down to −8.4 eV, so that isn't given as a value.", "Within 1.5 eV of the Fermi level the density of states, per eV and atom and averaged over about 0.1 eV, is highest (0.54) at +0.75 eV. Within 1.5 eV of the Fermi level it is lowest (0.38) at −0.35 eV."]}, "run_times": {"this_property": ["Our DFT code, r²SCAN single point with density of states (9 atoms, 8×8×8 k-mesh, 14×14×14 k-mesh for the density of states): 20 s on 16 vCPUs (AMD EPYC)."]}}